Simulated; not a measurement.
{"formula": "Zr6Co7Al16", "space_group": "Fm-3m", "property": "magnetocrystalline anisotropy and orbital moments", "method": {"name": "r²SCAN with spin–orbit coupling, by second variation with a local stand-in for r²SCAN's exchange–correlation kernel in the spins' response", "program": "dft", "known_error": "We haven't tested its orbital moments against measurements."}, "notes": ["Orbital moments are means over a site's atoms, within atomic spheres, in second variation, and positive where parallel to the atom's spin.", "The finest k-mesh has 125 points, with 232 empty bands and a smearing of 0.1 eV.", "The remaining notes are on the crystal's structure and ground state.", "r²SCAN puts the magnetic metals Cr, Fe and Co too low in energy beside many of their compounds, so one that has been made can seem unstable, most of all where that element is among its competing phases.", "r²SCAN can give a metal moments that are too large, or that the real one lacks, and can choose the wrong order."], "values": {"anisotropy_constant_MJ_per_m3": null, "spin_magnetisation_T": 0.19, "orbital_moments_μB": {"spins along a": {"Zr": -0.007, "Co1": 0.02, "Co2": 0.045}}}, "structure": {"cell": {"a": 12.005}, "sites": [["Zr", "24e", 0.3009, 0, 0], ["Co", "4a", 0, 0, 0], ["Co", "24d", 0, 0.25, 0.25], ["Al", "32f", 0.1184, 0.1184, 0.1184], ["Al", "32f", 0.3332, 0.3332, 0.3332]], "relaxed_in": "r²SCAN", "starting_structure": "a calculated one from the Materials Project"}, "ground_state": {"method": "r²SCAN", "program": "dft", "energy_above_hull_meV_per_atom": 4, "magnetic_order": "ferrimagnetic"}, "notes_on_the_results": {"notes": ["In the calculated order, spins are opposed in all of the Co1–Co2 pairs at 4.24 Å and in none of the Co2–Co2 pairs at 4.24 Å. An element's sites are numbered as they come in the structure. The real crystal's pattern can be another.", "Spin–orbit coupling is added to the collinear state by second variation. In r²SCAN the spin moments within atomic spheres are Zr 0.27, Co1 −0.68, Co2 0.82 μB.", "The crystal and its order are cubic, so to second order in the coupling no direction is favoured. The fourth-order constant that is left isn't calculated. In a metal it is usually some hundredths of a MJ/m³, but can be much more where an atom has a large orbital moment."]}, "run_times": {"this_property": ["r²SCAN single point with force-theorem magnetic anisotropy (29 atoms, 5×5×5 k-mesh, spin-polarised): 45 s on 16 vCPUs (AMD EPYC)."]}}